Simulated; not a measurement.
{"formula": "CdAl2S4", "space_group": "I-4", "property": "orbital make-up of the electronic states", "method": {"name": "r²SCAN, with Löwdin's projections of the states", "program": "our DFT code", "known_error": "In our tests on 61 crystals, our DFT code and VASP agreed within 0.05 eV on a centre and 1 point on a share nine times in ten, but another choice of orbitals often changes a share by 10 to 60% of itself, and typically moves a centre by 0.1 eV, or by 0.3 for an early metal's d and 0.7 for a metal's p."}, "notes": ["Our DFT code projects the states on free atoms' orbitals, made orthogonal by Löwdin's method, and our own script averages over energy, so counts and shares are approximate.", "A shell's centre is the mean energy of the middle 80% of its filled states, over all its element's atoms, and its marks are the means around their 10% and 90% points. Its count includes its share of the bonds, so a formally empty shell has one too.", "In our tests against measurement (in arXiv:1505.05245 and arXiv:2007.11150), r²SCAN put the d states of Zn and Cd 1.6 to 3.2 eV too high.", "Energies are from the valence-band top, and states are counted down to −17 eV. A shell may have gaps between its marks, so its centre is a mean and needn't be a level. Weight in a distant band can pull a mark far out, and the centre too.", "The shares of the highest filled and the lowest empty state are means over any states that are degenerate with them. Those within 0.3 eV can differ, since a flatter band nearby can outweigh that state.", "The remaining notes are on the crystal's structure and ground state.", "The gap in r²SCAN is typically 20 to 30% too narrow, by our tests."], "caution": "Some of these results are doubtful; see the notes after them.", "structure": {"cell": {"a": 5.597, "c": 10.163}, "sites": [["Cd", "2a", 0, 0, 0], ["Al", "2b", 0, 0, 0.5], ["Al", "2c", 0, 0.5, 0.25], ["S", "8g", 0.2361, 0.2202, 0.6339]], "relaxed_in": "r²SCAN", "starting_structure": "a measured one from the Crystallography Open Database"}, "values": {"filled_shells": {"Cd 4d": {"electrons_per_atom": 10.0, "centre_eV": -7.26, "lower_mark_eV": -7.4, "upper_mark_eV": -6.9}, "Al 3p": {"electrons_per_atom": 1.6, "centre_eV": null, "lower_mark_eV": null, "upper_mark_eV": -1.4}, "S 3p": {"electrons_per_atom": 4.9, "centre_eV": -1.81, "lower_mark_eV": -4.4, "upper_mark_eV": -0.2}}, "shares_within_0.3_eV_of_the_valence_band_top_percent": {"S 3p": 94, "Al 3p": 2, "Cd 4d": 1, "the rest": 3}, "shares_within_0.3_eV_of_the_conduction_band_bottom_percent": {"S 3p": 14, "Al 3p": 2, "the rest": 84}, "shares_of_the_highest_filled_state_percent": {"S 3p": 94, "Cd 4d": 1, "Al 3p": 1, "the rest": 3}, "shares_of_the_lowest_empty_state_percent": {"S 3p": 11, "the rest": 89}}, "ground_state": {"method": "r²SCAN", "program": "our DFT code", "energy_above_hull_meV_per_atom": 0, "magnetic_order": "none"}, "notes_on_the_results": {"notes": ["Part of Al 3p lies far down, among the s bands, which pull its lower mark down to −12.1 eV, and can pull its centre too, which comes out at −5.85 eV, so neither is given as a value.", "The rest of the states lies in shells that aren't named, such as most elements' outer s, or in no orbital, as between the atoms. At the conduction-band bottom it is so large that the named shells are a poor description. Most metals' empty p shells aren't projected on, so their neighbours' counts and shares take in part of that weight.", "The remaining notes are on the crystal's structure and ground state.", "An estimate puts this formula's other structure higher. It rests on a stored DFT result in our DFT code's r²SCAN+rVV10, shifted by a fit to the scale of our DFT code's r²SCAN. Only the shift depends on a structure that a learned potential relaxed."]}, "run_times": {"this_property": ["Our DFT code, r²SCAN single point with density of states (7 atoms, 5×5×5 k-mesh, 12×12×12 k-mesh for the density of states): 11 s on 16 vCPUs (AMD EPYC)."]}}